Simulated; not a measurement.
{"fragment": "Co(CH2CHCH2)", "formula": "CoC3H5", "covered_by": "SiCl*, 10 in the cell, or 8.5 a nm²", "face": "CoSi(100)", "about": "Part of a network of reactions for the thermal atomic layer deposition of CoSi on itself. The slab was cut from the crystal at rev-vdW-DF2's lattice (a = 4.419 Å), and is 7.5 Å thick, with its lowest 50% of atoms held and Co and Si outermost. In rev-vdW-DF2 it had the lowest surface energy, by only 1 to 3%, of 29 endings of 6 low-index faces that aren't polar, each in its smallest cell, at chemical potentials midway between those of the film's equilibria with its two neighbouring solids. In rev-vdW-DF2's tests of this slab with Cl, CO and an adatom, a finer k-mesh than the energies' moved an energy of adsorption by up to 0.008 eV (0.5%), a wider cell (where the site was the same) by 0.005 eV (0.3%), and more held layers by 0.01 eV (0.7%), where the percentages are of those energies' mean size. The clean slab has no moment in rev-vdW-DF2, but r²SCAN+rVV10 has a magnetic state that is 20 meV an atom lower, which isn't used.", "method": "Plane-wave PAW DFT in our DFT code. rev-vdW-DF2 made the structures and vibrations, from starts that learned potentials proposed, and r²SCAN+rVV10, optB88-vdW and RPBE are single points on those structures. optB88-vdW is close kin to rev-vdW-DF2, so their agreement shows little. RPBE has no dispersion, so it binds large fragments too weakly, to the slab and to each other. A star marks what is adsorbed. Energies are electronic, with no zero-point energy unless they say so. PET-MAD ran with D3 dispersion. The slab is Co48Si48, with its lowest 48 atoms held, in a cell of 1.17 nm² by 25 Å, with a dipole correction. Its k-mesh is 2×2 shifted for structures and 3×3 for energies, which are extrapolated from a Gaussian smearing of 0.2 eV. Each energy had a search for lower electronic states. rev-vdW-DF2's also tested for a magnet, and the other methods have spin only where it found one. In a bond or a structure the slab's atoms are marked (s) and the layer's (l), and z is from the slab's highest atom under the layer alone. Atoms count as bonded within 1.22 times the sum of their covalent radii plus 0.1 Å, and hollows of different stacking aren't told apart. Wavenumbers are with the slab held still, so by the reduced mass the stretch of a bond to one of its atoms is too low, by up to about half where that atom is much the lighter. The layer is held still too, so the stretch of a heavy atom's bond to one of its light atoms can be several times too low. The layer's copies are spectators, and whatever the equation names is added to them. Every structure has that same count, which stay whole on the slab but are arranged anew, and its energy is taken against the layer alone, as its own search arranged it, which needn't be the lowest way. What is added can squeeze the spectators into the rest of a small cell, which can cost more than on a wide face at this coverage. Only a metal atom that is added, bare or in a complex, may bond to spectators, and not if one of its ligands is their like. Any other bond to one counts as another species, and so as another step. Whether such a layer would form, or last at a process's temperature, isn't tested here.", "the_layer_alone_in_rev-vdW-DF2": {"copies_by_their_bonds": {"Si to 2 Co and 3 Si": 4, "Si to 1 Co and 1 Si": 3, "Si to 2 Co and 2 Si": 2, "Si to 1 Co and 2 Si": 1}, "contacts_of_bonding_length_between_copies": {"Si–Si": 7}}, "known_errors": ["Against 9 binding energies of H, O and small molecules on Ru, Rh and Ir, derived from measurements, the mean absolute error was 0.33 eV (29% of the mean size) in rev-vdW-DF2, 0.49 (43%) in r²SCAN+rVV10, 0.33 (29%) in optB88-vdW and 0.29 (25%) in RPBE. In rev-vdW-DF2, all of them were too strong. RPBE's error is mostly that of NH₃ and two alkanes, which it binds too weakly or not at all. In rev-vdW-DF2, 7 differences between them of over 0.2 eV (0.61 on average) were 25% off, and 100% had the right sign. So rev-vdW-DF2 missed our pass mark (0.2 eV and 25%, with differences under 50% off and 85% right in sign). Trends between faces are barely tested. No measured case had a halogen, a precursor or a large ligand, or was on Mo or a compound.", "In all 26 whole reactions that were checked against tabulated enthalpies (of metal halides, carbonyls and RuO₄), all four methods put the way from the gaseous precursor to the film too far uphill, by a mean 1.6 to 1.9 eV a molecule (47% to 57% of the mean size). Their spread doesn't show this error, and how it's shared among the steps is unknown.", "That check is of clean faces. Among spectators only two values were checked, water's binding among O on Ru and CO's barrier to burning among O on Rh (with 0.44 of a layer, against the measured 0.5), and the mean absolute error was 0.18 eV (20% of the mean size) in rev-vdW-DF2, 0.33 (37%) in r²SCAN+rVV10, 0.18 (21%) in optB88-vdW and 0.27 (30%) in RPBE. These are too few for a pass.", "A lower arrangement may exist. A fragment that is no step's reactant has seldom had such a start.", "Of 161 random states and tops on covered faces, a search twice as long from another seed found one lower by over 0.1 eV for 29 (18%), by 1.12 eV at most, and only a higher one for 25. It found one for 1 of the 2 that had none.", "In 14 random cases with no spin in the narrower cells, VASP's r²SCAN+rVV10 gave the saddles' heights over their two ends within 0.008 eV of this program's on average (1.0% of their mean size), and 0.04 eV at worst."], "search": "The learned potential PET-MAD relaxed 56 starts, and then 48 changes to the lowest. Some were set aside, as a spectator broke up (40 starts); it bonded to a spectator (3 starts). Another learned potential relaxed the lowest again. DFT relaxed 5 of the proposed structures.", "reaction": "Co(solid) + 3 CH4(g) → Co(CH2CHCH2)* + 3.5 H2(g)", "its_energy_eV": {"covered": {"rev-vdW-DF2": 3.06, "r²SCAN+rVV10": 3.94, "optB88-vdW": 2.95, "RPBE": 5.14, "range": "2.19 eV, 58% of their mean size (0.99 eV without RPBE)", "signs": "agree"}, "clean": {"rev-vdW-DF2": 2.37, "r²SCAN+rVV10": 2.79, "optB88-vdW": 2.37, "RPBE": 3.34}}, "rise_from_the_clean_face_eV": {"rev-vdW-DF2": 0.7, "r²SCAN+rVV10": 1.15, "optB88-vdW": 0.58, "RPBE": 1.8, "range": "1.22 eV, 115% of their mean size (0.57 eV without RPBE)", "signs": "agree"}, "in_rev-vdW-DF2": {"bonded": "Co to 2 Co and 2 Si; C to 1 Si; Co to a spectator's Si (×2)", "bonded_on_the_clean_face": "Co to 3 Co and 2 Si; C to 1 Co", "bonds_to_the_slab_Å": {"Co1–Si(s)": [2.31, 2.31], "Co1–Co(s)": [2.63, 2.64], "C2–Si(s)": [1.94]}, "own_bonds_Å": {"C2–H3": 1.1, "C2–H4": 1.09, "Co1–C5": 2.06, "C2–C5": 1.49, "C5–H6": 1.09, "Co1–C7": 2.13, "C5–C7": 1.4, "C7–H8": 1.09, "C7–H9": 1.09}, "bader_charge_e": -0.97, "bader_charges_e": {"Co1": -0.32, "C2": -0.59, "H3": 0.04, "H4": 0.05, "C5": -0.11, "H6": -0.01, "C7": -0.16, "H8": 0.05, "H9": 0.08}, "work_function_eV": {"the_layer_alone": 5.46, "with_it": 5.2}, "to_the_nearest_spectators_Å": ["Co1–Si(l) 2.12", "Co1–Si(l) 2.28", "H6–Si(l) 2.16"], "structure_Å": "Co1 0.00 0.00 1.14; C2 -2.76 -0.95 2.01; H3 -3.73 -0.69 2.46; H4 -2.41 -1.88 2.46; C5 -1.79 0.18 2.16; H6 -2.15 1.09 1.69; C7 -0.77 0.41 3.09; H8 -0.62 1.45 3.39; H9 -0.54 -0.32 3.86; Co(s) -1.41 0.30 -1.07; Si(s) 0.78 -0.61 -0.94; Si(s) 0.01 1.98 -0.04; Co(s) -0.67 -2.16 -0.20; Si(s) -2.84 -1.14 0.09; Si(l) 1.71 0.61 2.24; Si(l) 0.40 -2.13 1.86; Si(l) -4.00 2.22 1.68"}, "run_times": ["a search for a fragment's layers with the learned potential PET-MAD (132 atoms): 4,840 s on 16 vCPUs (AMD EPYC).", "anneals by molecular dynamics, and relaxations with a learned potential, and not DFT (116 atoms): 110 s on one shared H100.", "relaxations with a learned potential, and not DFT, 2 runs (116 to 125 atoms): 1 to 2 s each on one shared H100.", "rev-vdW-DF2 relaxation of a slab in our DFT code, 10 runs (116 to 125 atoms): 95 to 593 s each on 16 vCPUs (AMD EPYC, Intel Xeon).", "rev-vdW-DF2 single point on a slab in our DFT code, with a search for lower electronic states, 3 runs (116 to 125 atoms): 109 to 774 s each on 16 vCPUs (AMD EPYC, Intel Xeon).", "a search for a fragment's poses with the learned potential PET-MAD (105 atoms): 1,038 s on 16 vCPUs (AMD EPYC).", "a search for a fragment's poses among spectators with the learned potential PET-MAD (125 atoms): 920 s on 16 vCPUs (AMD EPYC).", "r²SCAN+rVV10 single point on a slab in our DFT code, with a search for lower electronic states, 2 runs (116 to 125 atoms): 221 to 223 s each on 16 vCPUs (AMD EPYC).", "optB88-vdW single point on a slab in our DFT code, with a search for lower electronic states, 2 runs (116 to 125 atoms): 80 to 88 s each on 16 vCPUs (AMD EPYC, Intel Xeon).", "RPBE single point on a slab in our DFT code, with a search for lower electronic states, 2 runs (116 to 125 atoms): 73 to 84 s each on 16 vCPUs (AMD EPYC).", "rev-vdW-DF2 force constants of an adsorbate by finite differences in our DFT code, 2 runs (125 atoms): 811 to 1,097 s each on 16 vCPUs (Intel Xeon)."]}